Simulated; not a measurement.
{"formula": "Sr2CaPbS4", "space_group": "P2/m", "property": "spin–orbit splittings at the band edges", "method": {"name": "r²SCAN with spin–orbit coupling", "program": "dft", "known_error": "In our tests on 11 semiconductors with no atom heavier than tellurium, r²SCAN's split-off energies were typically 5% under the measured ones (in Carrier and Wei, arXiv:cond-mat/0403409), while its gaps are usually too narrow, and its spin splittings have had only one test against measurement (Sakano et al., arXiv:1205.3005)."}, "notes": ["The bands, and so the gap, were made self-consistent with spin–orbit coupling, with no atom moved.", "The crystal has an inversion, which with time reversal keeps every level twofold, so no band's spins are split.", "Coordinates of k are in the reciprocal axes of the conventional cell.", "The remaining notes are on the crystal's structure and ground state.", "The gap in r²SCAN+rVV10 is typically 20 to 30% too narrow, by our tests.", "With spin–orbit coupling a gap in r²SCAN+rVV10 is usually too narrow, so it needn't be nearer the real one than the gap without."], "values": {"r²SCAN_gap_without_the_coupling_eV": 2.6, "r²SCAN_gap_with_the_coupling_eV": 2.46, "valence_top_at": "zone-boundary point k = (0, 0, 0.5)", "conduction_bottom_at": "zone-boundary point k = (0.5, 0, 0)", "valence_spin_splitting_meV": 0, "valence_spin_splitting_coefficient_α_eV_Å": 0, "conduction_spin_splitting_meV": 0, "conduction_spin_splitting_coefficient_α_eV_Å": 0}, "structure": {"cell": {"a": 7.233, "b": 4.185, "c": 7.279, "beta": 109.42}, "sites": [["Sr", "1a", 0, 0, 0], ["Sr", "1f", 0, 0.5, 0.5], ["Ca", "1e", 0.5, 0.5, 0], ["Pb", "1g", 0.5, 0, 0.5], ["S", "2m", 0.2584, 0, 0.7596], ["S", "2n", 0.2534, 0.5, 0.2435]], "relaxed_in": "r²SCAN+rVV10", "starting_structure": "a calculated one from the Alexandria database"}, "ground_state": {"method": "r²SCAN+rVV10", "program": "dft", "energy_above_hull_meV_per_atom": 25, "magnetic_order": "none"}, "notes_on_the_results": {"notes": ["Without the coupling, neither edge is a threefold level that lies clear of the other bands, so no split-off energy is given."]}, "run_times": {"this_property": ["r²SCAN single point, 2 runs (8 atoms): 10 s (48 k-points) and 12 s (200 k-points) on 4 vCPUs (Intel Xeon).", "r²SCAN single point with band energies, 2 runs (8 atoms, 48 k-points): 10 s (bands at 43 k-points) and 13 s (bands at 114 k-points) on 4 vCPUs (Intel Xeon).", "r²SCAN+SOC single point with band energies (8 atoms, 48 k-points, with a search for the band edges over many further k-points): 9 s on 16 vCPUs (Intel Xeon).", "Together these used 5.4 vCPU-minutes."]}}